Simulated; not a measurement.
{"formula": "Ta2Ru6C", "space_group": "Fm-3m", "property": "relaxed structure and formation energy", "method": {"name": "r²SCAN", "program": "dft", "known_error": "On alloys and other crystals with few anions or none in our tests, it missed measured formation enthalpies by 0.05 eV per atom and volumes by 1.5% on average. Its competing phases and elements may have used one too. Put on one zero, their energies agreed within 0.13 meV per atom in nine of ten, but about one magnetic run in fifty ended in another state."}, "notes": ["A learned potential took the relaxation's first steps, and DFT finished it. No distortion of lower symmetry was looked for, except any that an order of spins or orbitals brings, so the crystal may be unstable against one.", "The values with spin–orbit coupling rest on a further run, with no atom moved. All the others leave it out.", "The hull is built from a list of measured and predicted phases of these elements, in the same method. Most of those were relaxed by a learned potential and then loosely by DFT, which in a few left the potential's cell as it was.", "In our tests the cohesive energies of 22 transition metals missed by 0.4 eV per atom on average, and a compound carries its elements' errors in proportion.", "The states at the Fermi level are averaged over about 0.1 eV.", "The formation energy is relative to bcc Ta, hcp Ru and graphite.", "Our list of phases has no other structure of this formula, so none was compared."], "structure": {"cell": {"a": 7.871}, "sites": [["Ta", "8c", 0.25, 0.25, 0.25], ["Ru", "24e", 0.2555, 0, 0], ["C", "4a", 0, 0, 0]], "relaxed_in": "r²SCAN", "before_relaxation": {"source": "a guess, made by putting other elements into another crystal's structure, and relaxing or resizing it with learned potentials", "space_group": "Fm-3m", "cell": {"a": 7.884}, "sites": [["Ta", "8c", 0.25, 0.25, 0.25], ["Ru", "24e", 0.2549, 0, 0], ["C", "4a", 0, 0, 0]]}}, "values": {"formation_energy_eV_per_atom": -0.319, "energy_above_hull_meV_per_atom": 0, "cohesive_energy_eV_per_atom": 7.13, "band_gap_eV": 0.0, "states_at_fermi_level_per_eV_per_atom": 0.46, "unenhanced_sommerfeld_coefficient_mJ_per_K2_per_mol_of_atoms": 1.09, "density_g_per_cm3": 13.35, "volume_Å3_per_atom": 13.55, "magnetic_order": "none", "formation_energy_with_spin_orbit_eV_per_atom": -0.319, "band_gap_with_spin_orbit_eV": 0.0, "states_at_fermi_level_with_spin_orbit_per_eV_per_atom": 0.47, "dimensions_of_bonding": 3, "is_polar": false, "nearest_neighbours_Å": {"Ru–C": 2.01, "Ta–Ru": 2.78}, "neighbours": {"Ta": "12 Ru at 2.78 Å [cuboctahedron]", "Ru": "1 C at 2.01 Å, 8 Ru (4 at 2.72 and 4 at 2.84 Å) and 4 Ta at 2.78 Å", "C": "6 Ru at 2.01 Å [CRu₆ octahedron]"}, "shortest_distances_of_other_pairs_Å": {"Ta–Ta": 3.94}, "lowest_mixture_of_other_formulas": [{"formula": "Ru", "share_of_atoms": 0.444}, {"formula": "Ta3Ru5", "space_group": "Pbam", "share_of_atoms": 0.296, "formation_energy_eV_per_atom": -0.401, "structure_is_by_analogy": true}, {"formula": "Ta3RuC3", "space_group": "P4/mmm", "share_of_atoms": 0.259, "formation_energy_eV_per_atom": -0.619, "structure_is_from": "our own calculations"}], "energy_above_that_mixture_meV_per_atom": -40}, "notes_on_the_results": {"notes": ["The relaxed crystal is itself among the listed phases, one built by analogy with a form of Pa₂Ru₆C.", "No lower state came from starting with parallel spins. The first, coarse run had moments, which died in the relaxation."]}, "run_times": {"relaxation_and_ground_state": ["The learned potential PET-MAD, first guess at the structure, which DFT may not use (9 atoms): 17 s on 4 vCPUs (AMD EPYC).", "r²SCAN single point, 5 runs (9 atoms): from 7 s (7×7×7 k-mesh, light settings) to 10 s (7×7×7 k-mesh, spin-polarised, light settings) on 4 vCPUs (AMD EPYC), summing to 45 s.", "r²SCAN relaxation, 2 runs (9 atoms, 7×7×7 k-mesh, spin-polarised, 5 steps): 9 s each on 16 vCPUs (AMD EPYC).", "r²SCAN single point with band energies (9 atoms, 7×7×7 k-mesh, bands at 72 k-points): 12 s on 4 vCPUs (AMD EPYC).", "r²SCAN single point with density of states (9 atoms, 6×6×6 k-mesh, 12×12×12 k-mesh for the density of states): 11 s on 4 vCPUs (AMD EPYC).", "r²SCAN+SOC single point with density of states (9 atoms, 6×6×6 k-mesh, 12×12×12 k-mesh for the density of states): 12 s on 16 vCPUs (AMD EPYC).", "Together these used 14 vCPU-minutes."]}}